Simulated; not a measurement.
{"formula": "La2CrN3", "space_group": "Immm", "property": "altermagnetism and spin splitting", "method": {"name": "r²SCAN", "program": "dft", "known_error": "Its classing of a given order agreed with a second analysis for all 137 antiferromagnets in our tests, so it is as sure as the calculated order and structure."}, "notes": ["These values belong to the calculated collinear order, which may well not be the real one, and another order would have others.", "In the calculated order, spins are opposed in all of the Cr–Cr pairs at 3.66 Å and in none at 3.81 Å. The real crystal's pattern can be another.", "The remaining notes are on the crystal's structure and ground state.", "r²SCAN can give a metal moments that are too large, or that the real one lacks, and can choose the wrong order."], "caution": "The crystal's structure or ground state is in some doubt; see the notes after the results.", "structure": {"cell": {"a": 3.661, "b": 3.81, "c": 13.162}, "sites": [["La", "4i", 0, 0, 0.349], ["Cr", "2a", 0, 0, 0], ["N", "2d", 0.5, 0, 0.5], ["N", "4i", 0, 0, 0.16]], "relaxed_in": "r²SCAN", "starting_structure": "a guess, made by putting other elements into another crystal's structure, and relaxing or resizing it with learned potentials"}, "values": {"is_altermagnet": false, "largest_spin_moment_within_a_sphere_μB": 2.12}, "ground_state": {"method": "r²SCAN", "program": "dft", "energy_above_hull_meV_per_atom": 43, "magnetic_order": "antiferromagnetic"}, "notes_on_the_results": {"notes": ["It isn't an altermagnet, since a translation takes one spin's atoms to the other's, which makes the two spins' bands the same at every k-point. None of the orders that were searched is one.", "The remaining notes are on the crystal's structure and ground state.", "Another structure of this formula, one from Alexandria in space group Cmce, lies 23 meV per atom below the crystal."]}}